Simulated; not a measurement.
{"material": "monolayer BiOI on Sb(0001)", "family": "contacts to monolayer semiconductors", "design": {"channel": "BiOI", "contact": "Sb", "face": null}, "system": "monolayer BiOI on Sb(0001)", "channel": "BiOI", "contact": "Sb", "contact_structure": "arsenic type", "contact_face": "(0001)", "method": "One unstrained sheet on a slab of the contact, relaxed in r²SCAN+rVV10 by our DFT code, with 0.1 eV of Gaussian smearing, from a structure that the learned potential PET-MAD had chosen and relaxed. The Fermi level and the electrostatic potential are from r²SCAN+rVV10 single points in our DFT code. The work of separation is from r²SCAN+rVV10 single points on the whole and its two parts, in our DFT code. The free sheet's HSE06 band edges, from our DFT code, with spin–orbit shifts from HSE06 runs with and without the coupling in our DFT code, are placed by the electrostatic potential at the sheet's innermost atoms. The values are the cells' weighted mean. The check against measurements used spin–orbit shifts from r²SCAN+rVV10 in VASP, and wasn't repeated with the shifts that are used here.", "check_against_measurements": {"summary": "Against published spectra of 18 monolayers on clean conductors (such as those of Bruix et al.), hole barriers were 0.20 eV off (root mean square, and 0.64 at worst), and the change from one channel to another 0.13 eV off, while three monolayer transistors' electron barriers (Xing et al. and Liu et al.) were 0.16 to 0.63 eV under the calculated ones. The change from one contact to another is much less sure: in those spectra it was 0.23 eV off, no better than predicting no change (0.20), and in devices, mostly of thicker flakes that were calculated as one sheet, it was 0.34 eV off against 0.42, a gain that rests on one laboratory's series, with only 5 of 14 large calculated changes measured at half their size or more. One more measured contact gave no result, as its relaxation didn't settle. A later comparison, with one spectrum each of MoSSe, WSSe, PtTe₂, phosphorene, arsenene and PbI₂ (such as that of Sakano et al.), was worse: their hole barriers were 0.38 eV off (0.73 for phosphorene), and a change of channel 0.41 eV, against 0.73 for predicting none. Beyond those, only the dichalcogenides of Mo and W, PtSe₂, InSe and GaSe were compared. The other properties, the metallic compounds and most of the other contacts weren't.", "properties": {"electron barrier": {"bar": "missed, with an error of 0.23 eV in a change of contact in spectra, against 0.20 for predicting no change, though it met the bar in devices and, over all the spectra, for a change of channel", "least_change_taken_as_resolved": "0.45 eV"}, "hole barrier": {"bar": "missed, with an error of 0.23 eV in a change of contact in spectra, against 0.20 for predicting no change, though it met the bar in devices and, over all the spectra, for a change of channel", "least_change_taken_as_resolved": "0.45 eV"}}, "failed": {"a barrier's change between two contacts, against spectra": "an error in a change of 0.23 eV, against a bar of 0.40 and 0.20 for predicting no change, though it beat that against devices"}}, "limits": "This is an ideal, clean and static contact to an undoped sheet, unlike a metal that is evaporated straight onto one. The free sheet's edges are moved rigidly, which leaves out the contact's screening of the gap and the mixing of their states. Barriers read from transistors can be far lower. Only pure Fe, Co and Ni have spin, and no charge density wave is looked for, though a contact's free top layer can relax into one. The sheet can shift one thin slab's work function by up to about 0.3 eV.", "caution": "Some of these results are doubtful; see the notes after them.", "definitions": "The electron barrier is the sheet's conduction edge less the Fermi level, and the hole barrier the Fermi level less its valence edge. The spacing is between the two facing planes of atoms. The work of separation parts the two without letting either relax.", "free_sheet": {"structure": "matlockite type", "lattice_A": [3.984, 3.984], "ionisation_energy_eV": 6.767, "electron_affinity_eV": 4.824}, "values": {"electron_barrier_eV": -0.353, "hole_barrier_eV": 2.296, "work_function_of_slab_underside_eV": 4.305, "vacuum_level_change_on_adding_sheet_eV": 0.197, "rigid_work_of_separation_J_per_m2": 0.212, "spacing_between_outer_planes_A": 3.639}, "cells": [{"contact_thickness": "6 planes", "contact_strains": [0.0239, -0.0439], "area_A2": 190.51, "weight": 0.5, "values": {"electron_barrier_eV": -0.353, "hole_barrier_eV": 2.296, "work_function_of_slab_underside_eV": 4.311, "vacuum_level_change_on_adding_sheet_eV": 0.192, "rigid_work_of_separation_J_per_m2": 0.21, "spacing_between_outer_planes_A": 3.644}, "largest_force_eV_per_A": 0.005, "structure_from_learned_potential": {"cell_A": [[3.984, 11.953, 0.0], [-15.938, 0.0, 0.0], [0.0, 0.0, 33.08]], "symbols": ["Bi", "I", "Bi", "O", "O", "I", "Bi", "I", "Bi", "O", "O", "I", "Bi", "I", "Bi", "O", "O", "I", "Bi", "I", "Bi", "O", "O", "I", "Bi", "I", "Bi", "O", "O", "I", "Bi", "I", "Bi", "O", "O", "I", "Bi", "I", "Bi", "O", "O", "I", "Bi", "I", "Bi", "O", "O", "I", "Bi", "I", "Bi", "O", "O", "I", "Bi", "I", "Bi", "O", "O", "I", "Bi", "I", "Bi", "O", "O", "I", "Bi", "I", "Bi", "O", "O", "I", "Sb", "Sb", "Sb", "Sb", "Sb", "Sb", "Sb", "Sb", "Sb", "Sb", "Sb", "Sb", "Sb", "Sb", "Sb", "Sb", "Sb", "Sb", "Sb", "Sb", "Sb", "Sb", "Sb", "Sb", "Sb", "Sb", "Sb", "Sb", "Sb", "Sb", "Sb", "Sb", "Sb", "Sb", "Sb", "Sb", "Sb", "Sb", "Sb", "Sb", "Sb", "Sb", "Sb", "Sb", "Sb", "Sb", "Sb", "Sb", "Sb", "Sb", "Sb", "Sb", "Sb", "Sb", "Sb", "Sb", "Sb", "Sb", "Sb", "Sb", "Sb", "Sb", "Sb", "Sb", "Sb", "Sb", "Sb", "Sb", "Sb", "Sb", "Sb", "Sb"], "positions_A": [[-13.814, 0.334, 24.202], [-11.822, 2.317, 26.076], [-11.819, 2.323, 21.777], [-13.811, 2.322, 22.969], [-11.823, 0.323, 22.967], [-13.802, 0.339, 19.815], [-13.815, 4.317, 24.215], [-11.824, 6.309, 26.078], [-11.825, 6.31, 21.794], [-13.817, 6.314, 22.995], [-11.816, 4.309, 22.991], [-13.733, 4.364, 19.891], [-13.818, 8.311, 24.22], [-11.826, 10.3, 26.075], [-11.829, 10.293, 21.771], [-13.816, 10.304, 22.98], [-11.829, 8.313, 22.987], [-13.876, 8.345, 19.908], [-9.828, 0.329, 24.21], [-7.833, 2.318, 26.08], [-7.838, 2.32, 21.775], [-9.826, 2.313, 22.986], [-7.837, 0.324, 22.981], [-9.803, 0.31, 19.844], [-9.825, 4.313, 24.221], [-7.836, 6.306, 26.073], [-7.842, 6.306, 21.777], [-9.826, 6.306, 22.992], [-7.83, 4.31, 22.983], [-9.778, 4.269, 19.917], [-9.829, 8.307, 24.213], [-7.845, 10.288, 26.072], [-7.84, 10.293, 21.762], [-9.834, 10.295, 22.965], [-7.844, 8.3, 22.966], [-9.91, 8.26, 19.872], [-5.844, 0.334, 24.214], [-3.846, 2.328, 26.074], [-3.858, 2.321, 21.762], [-5.834, 2.32, 22.977], [-3.852, 0.342, 22.976], [-5.842, 0.329, 19.847], [-5.841, 4.315, 24.208], [-3.856, 6.308, 26.069], [-3.857, 6.311, 21.764], [-5.844, 6.305, 22.967], [-3.846, 4.319, 22.962], [-5.812, 4.272, 19.849], [-5.845, 8.303, 24.202], [-3.863, 10.288, 26.076], [-3.855, 10.297, 21.764], [-5.856, 10.288, 22.965], [-3.861, 8.298, 22.966], [-5.9, 8.272, 19.83], [-1.861, 0.339, 24.206], [0.134, 2.327, 26.07], [0.13, 2.325, 21.763], [-1.85, 2.328, 22.96], [0.132, 0.34, 22.962], [-1.872, 0.359, 19.817], [-1.861, 4.319, 24.201], [0.125, 6.311, 26.074], [0.128, 6.314, 21.779], [-1.864, 6.313, 22.969], [0.136, 4.319, 22.968], [-1.797, 4.357, 19.826], [-1.864, 8.307, 24.21], [0.124, 10.299, 26.08], [0.124, 10.297, 21.773], [-1.869, 10.297, 22.98], [0.123, 8.311, 22.985], [-1.897, 8.347, 19.863], [0.05, -0.174, 16.416], [1.338, 3.815, 16.364], [-2.973, 2.822, 16.456], [-7.285, 1.878, 16.455], [-11.59, 0.882, 16.406], [2.745, 7.784, 16.344], [-1.594, 6.8, 16.409], [-5.932, 5.876, 16.403], [-10.27, 4.886, 16.344], [-0.271, 10.779, 16.459], [-4.581, 9.836, 16.431], [-8.88, 8.848, 16.346], [-10.777, 7.244, 14.797], [-9.484, 11.227, 14.856], [2.126, 10.185, 14.887], [-2.165, 9.193, 14.911], [-6.445, 8.242, 14.852], [-12.16, 3.233, 14.848], [-0.578, 2.187, 14.89], [-4.866, 1.203, 14.943], [-9.148, 0.258, 14.908], [0.801, 6.191, 14.841], [-3.511, 5.19, 14.903], [-7.815, 4.234, 14.885], [-11.4, 9.629, 12.48], [-14.056, 1.66, 12.48], [-2.435, 0.664, 12.48], [-2.767, 11.621, 12.48], [-7.084, 10.625, 12.48], [-12.728, 5.645, 12.48], [-1.107, 4.648, 12.48], [-5.423, 3.652, 12.48], [-9.74, 2.656, 12.48], [0.221, 8.633, 12.48], [-4.095, 7.637, 12.48], [-8.412, 6.641, 12.48], [-10.293, 4.981, 10.953], [-8.965, 8.965, 10.953], [-13.282, 7.969, 10.953], [-1.66, 6.973, 10.953], [-5.977, 5.977, 10.953], [-11.621, 0.996, 10.953], [-11.953, 11.953, 10.953], [-0.332, 10.957, 10.953], [-4.648, 9.961, 10.953], [-14.61, 3.984, 10.953], [-2.988, 2.988, 10.953], [-7.305, 1.992, 10.953], [-10.847, 7.305, 8.528], [-9.518, 11.289, 8.528], [2.103, 10.293, 8.528], [-2.214, 9.297, 8.528], [-6.53, 8.301, 8.528], [-12.175, 3.32, 8.528], [-0.553, 2.324, 8.528], [-4.87, 1.328, 8.528], [-9.186, 0.332, 8.528], [0.775, 6.309, 8.528], [-3.542, 5.313, 8.528], [-7.858, 4.316, 8.528], [-9.74, 2.656, 7.0], [-8.412, 6.641, 7.0], [-12.728, 5.645, 7.0], [-1.107, 4.648, 7.0], [-5.423, 3.652, 7.0], [-7.084, 10.625, 7.0], [-11.4, 9.629, 7.0], [0.221, 8.633, 7.0], [-4.095, 7.637, 7.0], [-14.056, 1.66, 7.0], [-2.435, 0.664, 7.0], [-2.767, 11.621, 7.0]]}, "structure_after_dft": {"cell_A": [[3.984, 11.953, 0.0], [-15.938, 0.0, 0.0], [0.0, 0.0, 33.08]], "symbols": ["Bi", "I", "Bi", "O", "O", "I", "Bi", "I", "Bi", "O", "O", "I", "Bi", "I", "Bi", "O", "O", "I", "Bi", "I", "Bi", "O", "O", "I", "Bi", "I", "Bi", "O", "O", "I", "Bi", "I", "Bi", "O", "O", "I", "Bi", "I", "Bi", "O", "O", "I", "Bi", "I", "Bi", "O", "O", "I", "Bi", "I", "Bi", "O", "O", "I", "Bi", "I", "Bi", "O", "O", "I", "Bi", "I", "Bi", "O", "O", "I", "Bi", "I", "Bi", "O", "O", "I", "Sb", "Sb", "Sb", "Sb", "Sb", "Sb", "Sb", "Sb", "Sb", "Sb", "Sb", "Sb", "Sb", "Sb", "Sb", "Sb", "Sb", "Sb", "Sb", "Sb", "Sb", "Sb", "Sb", "Sb", "Sb", "Sb", "Sb", "Sb", "Sb", "Sb", "Sb", "Sb", "Sb", "Sb", "Sb", "Sb", "Sb", "Sb", "Sb", "Sb", "Sb", "Sb", "Sb", "Sb", "Sb", "Sb", "Sb", "Sb", "Sb", "Sb", "Sb", "Sb", "Sb", "Sb", "Sb", "Sb", "Sb", "Sb", "Sb", "Sb", "Sb", "Sb", "Sb", "Sb", "Sb", "Sb", "Sb", "Sb", "Sb", "Sb", "Sb", "Sb"], "positions_A": [[-13.817, 0.331, 24.255], [-11.823, 2.317, 26.108], [-11.822, 2.321, 21.823], [-13.815, 2.321, 23.031], [-11.824, 0.324, 23.029], [-13.81, 0.333, 19.922], [-13.818, 4.314, 24.26], [-11.825, 6.308, 26.108], [-11.824, 6.308, 21.834], [-13.82, 6.312, 23.047], [-11.82, 4.308, 23.045], [-13.774, 4.344, 19.982], [-13.82, 8.305, 24.261], [-11.825, 10.299, 26.108], [-11.825, 10.293, 21.82], [-13.817, 10.301, 23.035], [-11.828, 8.308, 23.042], [-13.849, 8.325, 19.99], [-9.829, 0.329, 24.256], [-7.835, 2.318, 26.109], [-7.838, 2.321, 21.816], [-9.83, 2.314, 23.039], [-7.839, 0.324, 23.035], [-9.813, 0.317, 19.935], [-9.829, 4.311, 24.262], [-7.836, 6.306, 26.105], [-7.838, 6.308, 21.824], [-9.83, 6.306, 23.046], [-7.834, 4.31, 23.039], [-9.808, 4.288, 19.999], [-9.831, 8.302, 24.26], [-7.842, 10.289, 26.106], [-7.837, 10.294, 21.815], [-9.834, 10.294, 23.028], [-7.843, 8.299, 23.029], [-9.88, 8.272, 19.971], [-5.847, 0.331, 24.255], [-3.849, 2.328, 26.106], [-3.857, 2.321, 21.809], [-5.84, 2.32, 23.032], [-3.854, 0.338, 23.033], [-5.844, 0.329, 19.942], [-5.846, 4.312, 24.254], [-3.856, 6.308, 26.102], [-3.856, 6.309, 21.814], [-5.846, 6.305, 23.028], [-3.851, 4.317, 23.024], [-5.835, 4.284, 19.951], [-5.845, 8.301, 24.253], [-3.86, 10.288, 26.107], [-3.853, 10.295, 21.809], [-5.854, 10.289, 23.025], [-3.86, 8.298, 23.026], [-5.882, 8.277, 19.93], [-1.866, 0.333, 24.254], [0.132, 2.326, 26.105], [0.128, 2.321, 21.815], [-1.856, 2.326, 23.024], [0.13, 0.337, 23.027], [-1.871, 0.346, 19.925], [-1.865, 4.315, 24.252], [0.125, 6.31, 26.105], [0.127, 6.309, 21.823], [-1.866, 6.312, 23.029], [0.131, 4.316, 23.03], [-1.832, 4.342, 19.934], [-1.864, 8.304, 24.254], [0.126, 10.298, 26.109], [0.128, 10.294, 21.813], [-1.869, 10.296, 23.032], [0.123, 8.307, 23.038], [-1.882, 8.33, 19.95], [0.061, -0.182, 16.32], [1.359, 3.807, 16.259], [-2.956, 2.809, 16.355], [-7.278, 1.86, 16.369], [-11.583, 0.862, 16.314], [2.744, 7.77, 16.247], [-1.589, 6.78, 16.312], [-5.928, 5.85, 16.307], [-10.258, 4.857, 16.242], [-0.266, 10.765, 16.376], [-4.583, 9.812, 16.348], [-8.882, 8.818, 16.258], [-10.778, 7.215, 14.699], [-9.474, 11.195, 14.765], [2.135, 10.171, 14.794], [-2.162, 9.174, 14.824], [-6.448, 8.212, 14.76], [-12.144, 3.204, 14.741], [-0.554, 2.176, 14.787], [-4.854, 1.185, 14.854], [-9.14, 0.23, 14.821], [0.808, 6.179, 14.737], [-3.506, 5.173, 14.802], [-7.806, 4.205, 14.782], [-11.4, 9.629, 12.408], [-14.056, 1.66, 12.408], [-2.435, 0.664, 12.408], [-2.767, 11.621, 12.408], [-7.084, 10.625, 12.408], [-12.728, 5.645, 12.408], [-1.107, 4.648, 12.408], [-5.423, 3.652, 12.408], [-9.74, 2.656, 12.408], [0.221, 8.633, 12.408], [-4.095, 7.637, 12.408], [-8.412, 6.641, 12.408], [-10.293, 4.981, 10.889], [-8.965, 8.965, 10.889], [-13.282, 7.969, 10.889], [-1.66, 6.973, 10.889], [-5.977, 5.977, 10.889], [-11.621, 0.996, 10.889], [-11.953, 11.953, 10.889], [-0.332, 10.957, 10.889], [-4.648, 9.961, 10.889], [-14.61, 3.984, 10.889], [-2.988, 2.988, 10.889], [-7.305, 1.992, 10.889], [-10.847, 7.305, 8.515], [-9.518, 11.289, 8.515], [2.103, 10.293, 8.515], [-2.214, 9.297, 8.515], [-6.53, 8.301, 8.515], [-12.175, 3.32, 8.515], [-0.553, 2.324, 8.515], [-4.87, 1.328, 8.515], [-9.186, 0.332, 8.515], [0.775, 6.309, 8.515], [-3.542, 5.313, 8.515], [-7.858, 4.316, 8.515], [-9.74, 2.656, 6.985], [-8.412, 6.641, 6.985], [-12.728, 5.645, 6.985], [-1.107, 4.648, 6.985], [-5.423, 3.652, 6.985], [-7.084, 10.625, 6.985], [-11.4, 9.629, 6.985], [0.221, 8.633, 6.985], [-4.095, 7.637, 6.985], [-14.056, 1.66, 6.985], [-2.435, 0.664, 6.985], [-2.767, 11.621, 6.985]]}}, {"contact_thickness": "8 planes", "contact_strains": [0.0239, -0.0439], "area_A2": 190.51, "weight": 0.5, "values": {"electron_barrier_eV": -0.353, "hole_barrier_eV": 2.296, "work_function_of_slab_underside_eV": 4.299, "vacuum_level_change_on_adding_sheet_eV": 0.202, "rigid_work_of_separation_J_per_m2": 0.214, "spacing_between_outer_planes_A": 3.635}, "largest_force_eV_per_A": 0.009, "structure_from_learned_potential": {"cell_A": [[3.984, 11.953, 0.0], [-15.938, 0.0, 0.0], [0.0, 0.0, 37.049]], "symbols": ["Bi", "I", "Bi", "O", "O", "I", "Bi", "I", "Bi", "O", "O", "I", "Bi", "I", "Bi", "O", "O", "I", "Bi", "I", "Bi", "O", "O", "I", "Bi", "I", "Bi", "O", "O", "I", "Bi", "I", "Bi", "O", "O", "I", "Bi", "I", "Bi", "O", "O", "I", "Bi", "I", "Bi", "O", "O", "I", "Bi", "I", "Bi", "O", "O", "I", "Bi", "I", "Bi", "O", "O", "I", "Bi", "I", "Bi", "O", "O", "I", "Bi", "I", "Bi", "O", "O", "I", "Sb", "Sb", "Sb", "Sb", "Sb", "Sb", "Sb", "Sb", "Sb", "Sb", "Sb", "Sb", "Sb", "Sb", "Sb", "Sb", "Sb", "Sb", "Sb", "Sb", "Sb", "Sb", "Sb", "Sb", "Sb", "Sb", "Sb", "Sb", "Sb", "Sb", "Sb", "Sb", "Sb", "Sb", "Sb", "Sb", "Sb", "Sb", "Sb", "Sb", "Sb", "Sb", "Sb", "Sb", "Sb", "Sb", "Sb", "Sb", "Sb", "Sb", "Sb", "Sb", "Sb", "Sb", "Sb", "Sb", "Sb", "Sb", "Sb", "Sb", "Sb", "Sb", "Sb", "Sb", "Sb", "Sb", "Sb", "Sb", "Sb", "Sb", "Sb", "Sb", "Sb", "Sb", "Sb", "Sb", "Sb", "Sb", "Sb", "Sb", "Sb", "Sb", "Sb", "Sb", "Sb", "Sb", "Sb", "Sb", "Sb", "Sb", "Sb", "Sb", "Sb", "Sb", "Sb", "Sb"], "positions_A": [[-13.813, 0.333, 28.17], [-11.822, 2.315, 30.044], [-11.819, 2.321, 25.745], [-13.81, 2.321, 26.938], [-11.823, 0.321, 26.934], [-13.802, 0.338, 23.78], [-13.813, 4.317, 28.184], [-11.823, 6.309, 30.049], [-11.824, 6.309, 25.762], [-13.816, 6.314, 26.964], [-11.815, 4.308, 26.96], [-13.735, 4.363, 23.857], [-13.816, 8.31, 28.188], [-11.825, 10.3, 30.041], [-11.828, 10.294, 25.74], [-13.814, 10.305, 26.949], [-11.827, 8.313, 26.956], [-13.871, 8.343, 23.875], [-9.828, 0.328, 28.179], [-7.832, 2.316, 30.046], [-7.837, 2.317, 25.744], [-9.826, 2.311, 26.956], [-7.837, 0.322, 26.95], [-9.802, 0.311, 23.812], [-9.825, 4.313, 28.19], [-7.835, 6.305, 30.041], [-7.842, 6.304, 25.744], [-9.825, 6.304, 26.962], [-7.829, 4.308, 26.953], [-9.78, 4.27, 23.883], [-9.829, 8.306, 28.182], [-7.845, 10.287, 30.036], [-7.84, 10.29, 25.73], [-9.833, 10.294, 26.934], [-7.844, 8.298, 26.935], [-9.907, 8.258, 23.839], [-5.844, 0.333, 28.183], [-3.845, 2.328, 30.037], [-3.856, 2.321, 25.73], [-5.832, 2.319, 26.946], [-3.85, 0.342, 26.945], [-5.842, 0.328, 23.814], [-5.841, 4.314, 28.176], [-3.855, 6.307, 30.033], [-3.857, 6.31, 25.731], [-5.843, 6.304, 26.934], [-3.845, 4.319, 26.93], [-5.814, 4.272, 23.817], [-5.845, 8.302, 28.17], [-3.862, 10.286, 30.04], [-3.856, 10.295, 25.733], [-5.857, 10.286, 26.933], [-3.861, 8.297, 26.934], [-5.897, 8.272, 23.798], [-1.859, 0.338, 28.174], [0.135, 2.326, 30.034], [0.132, 2.326, 25.731], [-1.847, 2.328, 26.928], [0.134, 0.341, 26.929], [-1.874, 0.356, 23.785], [-1.86, 4.319, 28.168], [0.126, 6.31, 30.042], [0.13, 6.314, 25.747], [-1.863, 6.312, 26.936], [0.138, 4.319, 26.936], [-1.798, 4.356, 23.794], [-1.863, 8.306, 28.178], [0.125, 10.3, 30.045], [0.124, 10.298, 25.742], [-1.869, 10.297, 26.948], [0.124, 8.311, 26.954], [-1.893, 8.347, 23.832], [0.05, -0.173, 20.375], [1.338, 3.815, 20.322], [-2.972, 2.823, 20.414], [-7.284, 1.88, 20.413], [-11.589, 0.883, 20.363], [2.744, 7.786, 20.3], [-1.597, 6.802, 20.367], [-5.932, 5.879, 20.361], [-10.27, 4.888, 20.3], [-0.272, 10.781, 20.418], [-4.582, 9.839, 20.388], [-8.88, 8.852, 20.303], [-10.777, 7.246, 18.751], [-9.484, 11.229, 18.808], [2.125, 10.187, 18.841], [-2.166, 9.194, 18.865], [-6.446, 8.244, 18.805], [-12.159, 3.233, 18.801], [-0.578, 2.187, 18.844], [-4.865, 1.204, 18.898], [-9.147, 0.26, 18.86], [0.799, 6.191, 18.796], [-3.512, 5.19, 18.857], [-7.812, 4.236, 18.84], [-11.4, 9.629, 16.45], [-14.056, 1.66, 16.45], [-2.435, 0.664, 16.45], [-2.767, 11.621, 16.45], [-7.084, 10.625, 16.45], [-12.728, 5.645, 16.45], [-1.107, 4.648, 16.45], [-5.423, 3.652, 16.45], [-9.74, 2.656, 16.45], [0.221, 8.633, 16.45], [-4.095, 7.637, 16.45], [-8.412, 6.641, 16.45], [-10.293, 4.981, 14.923], [-8.965, 8.965, 14.923], [-13.282, 7.969, 14.923], [-1.66, 6.973, 14.923], [-5.977, 5.977, 14.923], [-11.621, 0.996, 14.923], [-11.953, 11.953, 14.923], [-0.332, 10.957, 14.923], [-4.648, 9.961, 14.923], [-14.61, 3.984, 14.923], [-2.988, 2.988, 14.923], [-7.305, 1.992, 14.923], [-10.847, 7.305, 12.473], [-9.518, 11.289, 12.473], [2.103, 10.293, 12.473], [-2.214, 9.297, 12.473], [-6.53, 8.301, 12.473], [-12.175, 3.32, 12.473], [-0.553, 2.324, 12.473], [-4.87, 1.328, 12.473], [-9.186, 0.332, 12.473], [0.775, 6.309, 12.473], [-3.542, 5.313, 12.473], [-7.858, 4.316, 12.473], [-9.74, 2.656, 10.947], [-8.412, 6.641, 10.947], [-12.728, 5.645, 10.947], [-1.107, 4.648, 10.947], [-5.423, 3.652, 10.947], [-7.084, 10.625, 10.947], [-11.4, 9.629, 10.947], [0.221, 8.633, 10.947], [-4.095, 7.637, 10.947], [-14.056, 1.66, 10.947], [-2.435, 0.664, 10.947], [-2.767, 11.621, 10.947], [-10.293, 4.981, 8.531], [-8.965, 8.965, 8.531], [-13.282, 7.969, 8.531], [-1.66, 6.973, 8.531], [-5.977, 5.977, 8.531], [-11.621, 0.996, 8.531], [-11.953, 11.953, 8.531], [-0.332, 10.957, 8.531], [-4.648, 9.961, 8.531], [-14.61, 3.984, 8.531], [-2.988, 2.988, 8.531], [-7.305, 1.992, 8.531], [-9.186, 0.332, 7.0], [-7.858, 4.316, 7.0], [-12.175, 3.32, 7.0], [-0.553, 2.324, 7.0], [-4.87, 1.328, 7.0], [-6.53, 8.301, 7.0], [-10.847, 7.305, 7.0], [0.775, 6.309, 7.0], [-3.542, 5.313, 7.0], [-9.518, 11.289, 7.0], [2.103, 10.293, 7.0], [-2.214, 9.297, 7.0]]}, "structure_after_dft": {"cell_A": [[3.984, 11.953, 0.0], [-15.938, 0.0, 0.0], [0.0, 0.0, 37.049]], "symbols": ["Bi", "I", "Bi", "O", "O", "I", "Bi", "I", "Bi", "O", "O", "I", "Bi", "I", "Bi", "O", "O", "I", "Bi", "I", "Bi", "O", "O", "I", "Bi", "I", "Bi", "O", "O", "I", "Bi", "I", "Bi", "O", "O", "I", "Bi", "I", "Bi", "O", "O", "I", "Bi", "I", "Bi", "O", "O", "I", "Bi", "I", "Bi", "O", "O", "I", "Bi", "I", "Bi", "O", "O", "I", "Bi", "I", "Bi", "O", "O", "I", "Bi", "I", "Bi", "O", "O", "I", "Sb", "Sb", "Sb", "Sb", "Sb", "Sb", "Sb", "Sb", "Sb", "Sb", "Sb", "Sb", "Sb", "Sb", "Sb", "Sb", "Sb", "Sb", "Sb", "Sb", "Sb", "Sb", "Sb", "Sb", "Sb", "Sb", "Sb", "Sb", "Sb", "Sb", "Sb", "Sb", "Sb", "Sb", "Sb", "Sb", "Sb", "Sb", "Sb", "Sb", "Sb", "Sb", "Sb", "Sb", "Sb", "Sb", "Sb", "Sb", "Sb", "Sb", "Sb", "Sb", "Sb", "Sb", "Sb", "Sb", "Sb", "Sb", "Sb", "Sb", "Sb", "Sb", "Sb", "Sb", "Sb", "Sb", "Sb", "Sb", "Sb", "Sb", "Sb", "Sb", "Sb", "Sb", "Sb", "Sb", "Sb", "Sb", "Sb", "Sb", "Sb", "Sb", "Sb", "Sb", "Sb", "Sb", "Sb", "Sb", "Sb", "Sb", "Sb", "Sb", "Sb", "Sb", "Sb", "Sb"], "positions_A": [[-13.816, 0.33, 28.191], [-11.822, 2.317, 30.042], [-11.821, 2.321, 25.759], [-13.814, 2.32, 26.967], [-11.822, 0.323, 26.965], [-13.808, 0.333, 23.859], [-13.817, 4.314, 28.195], [-11.824, 6.308, 30.042], [-11.823, 6.308, 25.77], [-13.819, 6.312, 26.983], [-11.819, 4.308, 26.98], [-13.771, 4.345, 23.92], [-13.819, 8.305, 28.197], [-11.824, 10.299, 30.042], [-11.824, 10.293, 25.756], [-13.816, 10.301, 26.972], [-11.828, 8.308, 26.978], [-13.849, 8.325, 23.927], [-9.828, 0.328, 28.193], [-7.834, 2.318, 30.044], [-7.837, 2.321, 25.752], [-9.829, 2.314, 26.975], [-7.838, 0.324, 26.972], [-9.812, 0.316, 23.873], [-9.828, 4.311, 28.198], [-7.836, 6.306, 30.04], [-7.837, 6.308, 25.761], [-9.829, 6.305, 26.982], [-7.832, 4.309, 26.975], [-9.805, 4.287, 23.938], [-9.83, 8.302, 28.196], [-7.842, 10.289, 30.041], [-7.836, 10.294, 25.752], [-9.833, 10.294, 26.964], [-7.842, 8.299, 26.966], [-9.88, 8.271, 23.909], [-5.846, 0.33, 28.192], [-3.848, 2.328, 30.042], [-3.857, 2.32, 25.746], [-5.838, 2.319, 26.969], [-3.853, 0.338, 26.97], [-5.842, 0.329, 23.881], [-5.845, 4.311, 28.191], [-3.855, 6.308, 30.038], [-3.855, 6.309, 25.751], [-5.845, 6.305, 26.965], [-3.85, 4.317, 26.961], [-5.834, 4.283, 23.888], [-5.844, 8.301, 28.19], [-3.86, 10.288, 30.042], [-3.852, 10.295, 25.746], [-5.854, 10.289, 26.962], [-3.86, 8.298, 26.962], [-5.882, 8.276, 23.868], [-1.865, 0.332, 28.191], [0.133, 2.327, 30.04], [0.128, 2.32, 25.752], [-1.855, 2.326, 26.96], [0.131, 0.337, 26.963], [-1.87, 0.346, 23.862], [-1.865, 4.314, 28.188], [0.126, 6.31, 30.04], [0.128, 6.308, 25.76], [-1.866, 6.312, 26.965], [0.132, 4.316, 26.966], [-1.829, 4.343, 23.872], [-1.863, 8.304, 28.191], [0.127, 10.298, 30.044], [0.129, 10.294, 25.749], [-1.868, 10.296, 26.968], [0.123, 8.308, 26.974], [-1.882, 8.331, 23.888], [0.066, -0.184, 20.265], [1.362, 3.805, 20.204], [-2.954, 2.808, 20.302], [-7.274, 1.861, 20.32], [-11.579, 0.863, 20.261], [2.75, 7.769, 20.192], [-1.584, 6.779, 20.259], [-5.922, 5.852, 20.255], [-10.255, 4.859, 20.187], [-0.261, 10.763, 20.324], [-4.576, 9.813, 20.297], [-8.875, 8.819, 20.204], [-10.77, 7.218, 18.646], [-9.468, 11.197, 18.712], [2.139, 10.171, 18.743], [-2.156, 9.175, 18.774], [-6.44, 8.216, 18.708], [-12.14, 3.205, 18.689], [-0.553, 2.175, 18.734], [-4.852, 1.185, 18.806], [-9.134, 0.233, 18.772], [0.812, 6.179, 18.685], [-3.501, 5.174, 18.751], [-7.799, 4.208, 18.734], [-11.4, 9.629, 16.363], [-14.056, 1.66, 16.363], [-2.435, 0.664, 16.363], [-2.767, 11.621, 16.363], [-7.084, 10.625, 16.363], [-12.728, 5.645, 16.363], [-1.107, 4.648, 16.363], [-5.423, 3.652, 16.363], [-9.74, 2.656, 16.363], [0.221, 8.633, 16.363], [-4.095, 7.637, 16.363], [-8.412, 6.641, 16.363], [-10.293, 4.981, 14.841], [-8.965, 8.965, 14.841], [-13.282, 7.969, 14.841], [-1.66, 6.973, 14.841], [-5.977, 5.977, 14.841], [-11.621, 0.996, 14.841], [-11.953, 11.953, 14.841], [-0.332, 10.957, 14.841], [-4.648, 9.961, 14.841], [-14.61, 3.984, 14.841], [-2.988, 2.988, 14.841], [-7.305, 1.992, 14.841], [-10.847, 7.305, 12.499], [-9.518, 11.289, 12.499], [2.103, 10.293, 12.499], [-2.214, 9.297, 12.499], [-6.53, 8.301, 12.499], [-12.175, 3.32, 12.499], [-0.553, 2.324, 12.499], [-4.87, 1.328, 12.499], [-9.186, 0.332, 12.499], [0.775, 6.309, 12.499], [-3.542, 5.313, 12.499], [-7.858, 4.316, 12.499], [-9.74, 2.656, 10.979], [-8.412, 6.641, 10.979], [-12.728, 5.645, 10.979], [-1.107, 4.648, 10.979], [-5.423, 3.652, 10.979], [-7.084, 10.625, 10.979], [-11.4, 9.629, 10.979], [0.221, 8.633, 10.979], [-4.095, 7.637, 10.979], [-14.056, 1.66, 10.979], [-2.435, 0.664, 10.979], [-2.767, 11.621, 10.979], [-10.293, 4.981, 8.606], [-8.965, 8.965, 8.606], [-13.282, 7.969, 8.606], [-1.66, 6.973, 8.606], [-5.977, 5.977, 8.606], [-11.621, 0.996, 8.606], [-11.953, 11.953, 8.606], [-0.332, 10.957, 8.606], [-4.648, 9.961, 8.606], [-14.61, 3.984, 8.606], [-2.988, 2.988, 8.606], [-7.305, 1.992, 8.606], [-9.186, 0.332, 7.077], [-7.858, 4.316, 7.077], [-12.175, 3.32, 7.077], [-0.553, 2.324, 7.077], [-4.87, 1.328, 7.077], [-6.53, 8.301, 7.077], [-10.847, 7.305, 7.077], [0.775, 6.309, 7.077], [-3.542, 5.313, 7.077], [-9.518, 11.289, 7.077], [2.103, 10.293, 7.077], [-2.214, 9.297, 7.077]]}}], "notes_on_the_results": {"notes": ["in the slab's own method the sheet's conduction edge lies at −0.20 eV from the Fermi level, so with 0.1 eV of smearing electrons enter that band and hold the Fermi level there; the electron barrier uses HSE06's edge with its spin–orbit shift, which lies at −0.16 eV from that one", "a negative electron barrier means that there is none, and its size is overstated, by up to 0.16 eV, since in the slab's own method, which has no spin–orbit coupling, that band begins to fill so much later"]}, "run_times": ["starting structure from the learned potential PET-MAD, 2 runs (144 to 168 atoms): 34 to 39 s each on 16 vCPUs (AMD EPYC).", "r²SCAN+rVV10 relaxation in our DFT code, 2 runs (144 to 168 atoms): 1,529 to 2,065 s each on 60 vCPUs (AMD EPYC).", "r²SCAN+rVV10 single point in our DFT code, 2 runs (144 to 168 atoms): 359 to 556 s each on 60 vCPUs (AMD EPYC).", "r²SCAN+rVV10 single points on the whole and its two parts in our DFT code, 2 runs (144 to 168 atoms): 419 to 456 s each on 60 vCPUs (AMD EPYC).", "HSE06 run on the free sheet of BiOI for its spin–orbit shifts, without the coupling, started from r²SCAN, in our DFT code (6 atoms): 30 s on 16 vCPUs (Intel Xeon).", "HSE06 run on the free sheet of BiOI for its spin–orbit shifts, with the coupling, started from r²SCAN, in our DFT code (6 atoms): 369 s on 16 vCPUs (Intel Xeon)."]}